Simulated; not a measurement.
{"formula": "BaPt3In4", "space_group": "R-3m", "property": "electric field gradients and quadrupole couplings", "method": {"name": "r²SCAN", "program": "dft", "known_error": "These runs use's own PAW data, which differ from the ground state's."}, "notes": ["The gradients are for atoms at rest. Vzz is the tensor's principal value of largest size. A coupling is the size of eQVzz/h, for the isotope's tabulated quadrupole moment Q (Stone, IAEA, INDC(NDS)-0833, 2021). A site's number counts its element's sites in the structure's order.", "Spin–orbit coupling is left out, which can move the gradients at and beside Pt and In. In our tests it moved some heavy elements' by next to nothing, and Bi's in Bi₂Se₃ by over half.", "At Ba, In1 and In2, a coarser mesh of k-points may change the gradient by up to a quarter, or by 0.04 × 10²¹ V/m² where it is small."], "caution": "Some of these results are doubtful; see the notes after them.", "structure": {"cell": {"a": 4.558, "c": 33.604}, "sites": [["Ba", "3a", 0, 0, 0], ["Pt", "3b", 0, 0, 0.5], ["Pt", "6c", 0, 0, 0.2712], ["In", "6c", 0, 0, 0.1909], ["In", "6c", 0, 0, 0.4161]], "relaxed_in": "r²SCAN", "starting_structure": "a calculated one from the Alexandria database"}, "values": {"sites": {"Ba": {"Vzz_1e21_V_per_m2": -5.51, "asymmetry": 0.0, "isotope": "137Ba", "quadrupole_coupling_size_MHz": 31.5, "highest_NQR_line_MHz": 15.7}, "Pt1": {"Vzz_1e21_V_per_m2": 8.09, "asymmetry": 0.0, "Vzz_axis": "along c (towards a neighbouring In)"}, "Pt2": {"Vzz_1e21_V_per_m2": 10.8, "asymmetry": 0.0, "Vzz_axis": "along c (towards a neighbouring In)"}, "In1": {"Vzz_1e21_V_per_m2": 7.28, "asymmetry": 0.0, "isotope": "115In", "quadrupole_coupling_size_MHz": 136, "highest_NQR_line_MHz": 22.6}, "In2": {"Vzz_1e21_V_per_m2": -2.52, "asymmetry": 0.0, "isotope": "115In", "quadrupole_coupling_size_MHz": 47.1, "highest_NQR_line_MHz": 7.85}}}, "ground_state": {"method": "r²SCAN", "program": "dft", "energy_above_hull_meV_per_atom": 104, "magnetic_order": "none"}, "notes_on_the_results": {"notes": ["At Pt2, a coarser mesh of k-points changes the gradient by 6%.", "By Löwdin's projections in the DFT code, Pt1's d orbitals hold 9.09 electrons, and dxy + dx²−y² − (dxz + dyz)/2 − dz² is +0.01, with z along the axis of Vzz; Pt2's d orbitals hold 9.21 electrons, and dxy + dx²−y² − (dxz + dyz)/2 − dz² is −0.01, with z along the axis of Vzz. These counts move charge from anions to cations, so they compare only between sites with like neighbours, and to about 0.03 electron. A positive imbalance makes Vzz more positive, but uneven p orbitals, which aren't counted, often outweigh it.", "The gradient at Pt1 and Pt2 is what is left of large parts that cancel.", "We haven't compared a gradient at Pt1 and Pt2 with measurement, so the known error doesn't cover it.", "The remaining notes are on the crystal's structure and ground state.", "Another structure of this formula, one built by analogy with a form of BaAu₃In₄, in space group P4/mmm, lies 83 meV per atom below the crystal."]}, "run_times": {"this_property": ["r²SCAN single point with electric field gradients (8 atoms, 2,700 k-points): 39 s on 4 vCPUs (AMD EPYC).", "r²SCAN single point with electric field gradients on a coarser k-mesh as a check (8 atoms, 968 k-points): 25 s on 4 vCPUs (Intel Xeon).", "r²SCAN single point (8 atoms, 578 k-points): 38 s on 4 vCPUs (Intel Xeon).", "Together these used 6.8 vCPU-minutes."]}}